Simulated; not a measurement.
{"formula": "Ta3W", "space_group": "Fm-3m", "property": "core-level binding energy in X-ray photoemission", "of": {"line": "W 4f7/2"}, "method": {"name": "HSE06 without the valence electrons' spin–orbit coupling, with a core electron lifted to the Fermi level on one atom in a supercell of 32 atoms, and the valence electrons relaxed (ΔSCF)", "program": "dft", "known_error": "In our tests without moments, this calculation in HSE06 put 15 measured lines of elements past Ti too low by 0.4 to 2.8 eV, so only differences between one element's crystals should be set against measurements."}, "notes": ["The energies are the calculation's own, with no measured line to set their scale. In the supercell, the DFT code's search for a lower state of the electrons was off. Satellites, vibrations and surfaces are left out."], "caution": "The crystal's structure or ground state is in some doubt; see the notes after the results.", "values": {"binding_energy_from_the_fermi_level_eV": 30.19, "counted_from": "the Fermi level"}, "structure": {"cell": {"a": 6.526}, "sites": [["Ta", "4a", 0, 0, 0], ["Ta", "8c", 0.25, 0.25, 0.25], ["W", "4b", 0.5, 0.5, 0.5]], "relaxed_in": "r²SCAN", "starting_structure": "an ordered model of a disordered alloy, made by putting other elements into a structure from the Materials Project or the Crystallography Open Database and relaxing it with the learned potential PET-OMat"}, "ground_state": {"method": "r²SCAN", "program": "dft", "energy_above_hull_meV_per_atom": 24, "magnetic_order": "none"}, "notes_on_the_results": {"notes": ["The same calculation in plain r²SCAN gives 30.90 eV. Part of that difference is the core's own, and alike in all of the element's crystals.", "The remaining notes are on the crystal's structure and ground state.", "The crystal lies 24 meV per atom above another structure of this formula, one from Alexandria in space group Immm."]}, "run_times": {"this_property": ["HSE06 single point (4 atoms, 8×8×8 k-mesh): 26 s on 16 vCPUs (AMD EPYC).", "HSE06 ΔSCF core-level binding energy from a ground state and a spin-polarised core-hole run (32 atoms, 4×4×4 k-mesh): 50 min on 16 vCPUs (AMD EPYC).", "r²SCAN single point (4 atoms, 8×8×8 k-mesh): 5 s on 4 vCPUs (AMD EPYC).", "r²SCAN ΔSCF core-level binding energy from a ground state and a spin-polarised core-hole run (32 atoms, 4×4×4 k-mesh): 34 s on 16 vCPUs (AMD EPYC).", "Together these used 14 vCPU-hours."]}}